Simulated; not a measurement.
{"formula": "FeRhPt2", "space_group": "P4/mmm", "property": "plasma frequency and Fermi velocity", "method": {"name": "r²SCAN", "program": "The DFT code and BoltzTraP2 26.3.1", "known_error": "In our tests on 28 metals, its plasma frequencies missed the measured ones by 13% in the median and were mostly too high, most of all in the magnets Fe and FeSn, at 1.7 and 2.6 times the measured."}, "notes": ["BoltzTraP2 interpolated the bands from 320 irreducible k-points. The sums over the Fermi surface are at 300 K, without spin–orbit coupling. The plasma frequency is Drude's, unscreened. All electrons are taken to have one mean free path λ, which isn't calculated. Correlations that make electrons heavier are left out.", "These are the figures of the magnetic order that is given, and can change much with that order.", "The remaining notes are on the crystal's structure and ground state.", "r²SCAN can give a metal moments that are too large, or that the real one lacks, and can choose the wrong order."], "values": {"plasma_frequency_eV": 5.76, "rms_fermi_velocity_1e5_m_per_s": 5.33, "resistivity_times_mean_free_path_1e-16_ohm_m2": 8.66, "lowest_plasma_frequency_eV": 5.6, "highest_plasma_frequency_eV": 5.84, "resistivity_times_mean_free_path_along_best_axis_1e-16_ohm_m2": 8.51, "resistivity_times_mean_free_path_along_worst_axis_1e-16_ohm_m2": 8.98, "spin_polarisation_of_current_percent": 27}, "structure": {"cell": {"a": 3.828, "c": 3.899}, "sites": [["Fe", "1a", 0, 0, 0], ["Rh", "1c", 0.5, 0.5, 0], ["Pt", "2e", 0, 0.5, 0.5]], "relaxed_in": "r²SCAN", "starting_structure": "a calculated one from the Open Quantum Materials Database"}, "ground_state": {"method": "r²SCAN", "program": "dft", "energy_above_hull_meV_per_atom": 0, "magnetic_order": "ferromagnetic"}, "notes_on_the_results": {"notes": ["The plasma frequency is 5.84 eV in the ab plane and 5.60 along c, with a root mean square of 5.76.", "The resistivity times λ is 8.51 × 10⁻¹⁶ Ω m² in the ab plane and 8.98 along c, with a harmonic mean of 8.66.", "The mean plasma frequency is 4.58 eV for the majority spin and 3.49 eV for the minority spin, which add in squares. In these sums the two spins have 0.40 and 0.24 states per eV and atom, with root-mean-square velocities of 5.35 and 5.29 × 10⁵ m/s. With one relaxation time, the current's spin polarisation is 27%, in favour of the majority spin."]}, "run_times": {"this_property": ["r²SCAN single point with band energies (4 atoms, 3,456 k-points, bands at 128 k-points, spin-polarised): 29 s on 4 vCPUs (AMD EPYC).", "r²SCAN single point with band energies, 2 runs (4 atoms, 3,456 k-points, bands at 320 k-points, spin-polarised): 14 to 19 s each on 16 vCPUs (AMD EPYC).", "BoltzTraP2, band interpolation and Boltzmann transport, 2 runs (4 atoms, 14 bands): 28 s (128 irreducible k-points) and 30 s (320 irreducible k-points) on 4 vCPUs (AMD EPYC).", "Together these used 15 vCPU-minutes."]}}